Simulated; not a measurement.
{"formula": "PtAuSb4", "space_group": "P2_1/c", "property": "relaxed structure and formation energy", "method": {"name": "r²SCAN", "program": "dft", "known_error": "On compounds other than oxides and halides in our tests, it missed measured formation enthalpies by 0.06 eV per atom and volumes by 1.6% on average. Its competing phases and elements may have used any of our builds. Put on one zero, their energies agreed within 0.13 meV per atom in nine of ten, but about one magnetic run in fifty ended in another state."}, "notes": ["A learned potential took the relaxation's first steps, and DFT finished it. No distortion of lower symmetry was looked for, except any that an order of spins or orbitals brings, so the crystal may be unstable against one.", "The values with spin–orbit coupling rest on a further run, with no atom moved. All the others leave it out.", "The hull is built from a list of measured and predicted phases of these elements, in the same method. Most of those were relaxed by a learned potential and then loosely by DFT, which in a few left the potential's cell as it was.", "In our tests the cohesive energies of 22 transition metals missed by 0.4 eV per atom on average, and a compound carries its elements' errors in proportion.", "The states at the Fermi level are averaged over about 0.1 eV.", "A label such as Sb1 counts that element's sites, in the structure's order.", "The formation energy is relative to fcc Pt, fcc Au and rhombohedral Sb.", "Our list of phases has no other structure of this formula, so none was compared."], "values": {"formation_energy_eV_per_atom": -0.282, "energy_above_hull_meV_per_atom": 13, "cohesive_energy_eV_per_atom": 3.5, "band_gap_eV": 0.0, "states_at_fermi_level_per_eV_per_atom": 0.42, "unenhanced_sommerfeld_coefficient_mJ_per_K2_per_mol_of_atoms": 0.98, "density_g_per_cm3": 10.06, "volume_Å3_per_atom": 24.19, "magnetic_order": "none", "formation_energy_with_spin_orbit_eV_per_atom": -0.28, "band_gap_with_spin_orbit_eV": 0.0, "states_at_fermi_level_with_spin_orbit_per_eV_per_atom": 0.43, "dimensions_of_bonding": 3, "is_polar": false, "nearest_neighbours_Å": {"Pt–Sb": 2.69, "Au–Sb": 2.77}, "neighbours": {"Pt": "6 Sb (2 at 2.69, 2 at 2.71 and 2 at 2.72 Å) [octahedron, angles 84 to 96°]", "Au": "6 Sb (2 at 2.77, 2 at 2.78 and 2 at 2.81 Å) [octahedron, angles 84 to 96°]", "Sb1": "2 Pt at 2.71 and 2.72 Å, 1 Au at 2.81 Å and 1 Sb at 2.86 Å", "Sb2": "1 Pt at 2.69 Å, 2 Au at 2.77 and 2.78 Å and 1 Sb at 2.85 Å"}, "lowest_mixture_of_other_formulas": [{"formula": "AuSb2", "space_group": "Pa-3", "share_of_atoms": 0.5, "formation_energy_eV_per_atom": -0.059, "structure_is_from": "the Materials Project"}, {"formula": "PtSb2", "space_group": "Pa-3", "share_of_atoms": 0.5, "formation_energy_eV_per_atom": -0.53, "structure_is_from": "the Materials Project"}], "energy_above_that_mixture_meV_per_atom": 13}, "structure": {"cell": {"a": 6.622, "b": 6.623, "c": 6.619, "beta": 90.23}, "sites": [["Pt", "2a", 0, 0, 0], ["Au", "2d", 0.5, 0, 0.5], ["Sb", "4e", 0.1165, 0.1281, 0.3716], ["Sb", "4e", 0.3684, 0.621, 0.3803]], "relaxed_in": "r²SCAN", "before_relaxation": {"source": "a calculated one from the Alexandria database", "space_group": "P2_1/c", "cell": {"a": 6.667, "b": 6.667, "c": 6.672, "beta": 90.25}, "sites": [["Pt", "2a", 0, 0, 0], ["Au", "2d", 0.5, 0, 0.5], ["Sb", "4e", 0.1166, 0.1291, 0.3709], ["Sb", "4e", 0.3676, 0.6212, 0.3796]]}}, "notes_on_the_results": {"notes": ["The relaxed crystal is itself among the listed phases, one from Alexandria.", "No lower state came from starting with parallel or opposed spins."]}, "run_times": {"relaxation_and_ground_state": ["The learned potential PET-MAD, first guess at the structure, which DFT may not use (12 atoms): 19 s on 4 vCPUs (AMD EPYC).", "r²SCAN single point, 3 runs (12 atoms): from 11 s (36 k-points, spin-polarised) to 20 s (108 k-points, light settings) on 4 vCPUs, summing to 43 s.", "r²SCAN single point, 9 runs: from 14 s (12 atoms, 108 k-points, spin-polarised, light settings) to 84 s (24 atoms, 4×4×4 k-mesh, spin-polarised, light settings) on 16 vCPUs (Intel Xeon), summing to 4.4 min.", "r²SCAN relaxation, 2 runs (12 atoms, 5 steps): 21 s (128 k-points) and 27 s (320 k-points) on 16 vCPUs (Intel Xeon).", "r²SCAN single point with band energies (12 atoms, 150 k-points, bands at 236 k-points): 30 s on 16 vCPUs (Intel Xeon).", "r²SCAN single point with density of states (12 atoms, 54 k-points, 432-point k-mesh for the density of states): 13 s on 16 vCPUs (Intel Xeon).", "r²SCAN+SOC single point with density of states (12 atoms, 54 k-points, 432-point k-mesh for the density of states): 80 s on 16 vCPUs (Intel Xeon).", "Together these used 2.0 vCPU-hours."]}}